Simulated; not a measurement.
{"material": "amorphous Hf₂Ta₂O₉ on monolayer MoS₂", "family": "amorphous insulators on monolayer channels", "design": {"channel": "MoS2", "host": "Ta", "guest": "Hf", "share": 0.5, "nitrogen": 0}, "what": "one cell of amorphous Hf₂Ta₂O₉", "formula": "Hf16Ta16O72", "method": "Quenched from the melt with the learned potential PET-MAD, which also gave the vibrations, and relaxed with its cell in r²SCAN (our DFT code). The gap with vibrations is from one snapshot, so its difference from the gap at rest is noisy. A gap is at Γ. It passes over one filled level for every 20 anions, and up to as many empty ones that are spread over fewer than ten atoms. The optical permittivity is from r²SCAN in VASP.", "check_against_measurements": {"summary": "This method failed its check, against 20 barriers for holes by photoemission on MoS₂ and WS₂ of one or more layers. A change of insulator was 1.31 eV off (root mean square), where 0.5 was allowed and predicting no change gives 1.28. The values were 1.0 eV off, and the worst, one each of TiO₂ and ZnO, 2.5 eV. Three changes of channel on silica were 0.95 eV off, against 0.57. Six conduction edges by internal photoemission were from 0.4 eV too low to 1.4 eV too high. These figures are from before hydrogen was tethered to the anions in the melt. The channel's gap, which the barrier for electrons subtracts, is unchecked, as are the density, the permittivity and the bonds.", "properties": {}}, "caveats": ["By our own rule, a cell is partly crystallised if its cations' strongest Bragg peak is over half a perfect crystal's. Glassy ones have 0.15 to 0.4 of it, and some lie between.", "The hybrid's gaps of these glasses can miss those of real films by about 2 eV either way. Silica's is 9.9 eV against a measured 8.9 (Afanas'ev and Stesmans, 2000)."], "quench_ps": 14.4, "partly_crystallised": false, "density_g_cm3": 7.466, "optical_permittivity_zz": 3.847, "gap_ev": {"r2scan": 4.182, "hse06": 5.287, "dielectric_dependent_pbe0": 6.153, "dielectric_dependent_pbe0_with_vibrations": 6.089}, "cations": {"Hf": {"anions_around": 6.062, "median_bond_angstrom": 2.108}, "Ta": {"anions_around": 5.438, "median_bond_angstrom": 1.937}}, "largest_force_left_ev_angstrom": 0.018, "structure_from_learned_potential": {"lattice_angstrom": [[11.509, 0.0, 0.0], [0.0, 11.509, 0.0], [0.0, 0.0, 11.509]], "sites_fractional": [["O", 0.4675, 0.7072, 0.4104], ["Hf", 0.8318, 0.4965, 0.4513], ["Ta", 0.8238, 0.806, 0.3308], ["Hf", 0.2559, 0.9084, 0.2023], ["O", 0.7305, 0.5453, 0.0029], ["O", 0.0718, 0.3879, 0.1681], ["O", 0.8649, 0.9757, 0.9215], ["Hf", 0.516, 0.3916, 0.3196], ["Hf", 0.7819, 0.233, 0.6246], ["O", 0.2253, 0.5691, 0.3161], ["O", 0.8605, 0.8865, 0.1842], ["O", 0.9254, 0.2703, 0.9466], ["Hf", 0.3319, 0.0383, 0.6168], ["Ta", 0.3123, 0.3094, 0.5827], ["O", 0.7928, 0.3524, 0.7748], ["O", 0.4906, 0.6078, 0.611], ["O", 0.3449, 0.0655, 0.2326], ["O", 0.5536, 0.9353, 0.9286], ["Ta", 0.3537, 0.2092, 0.1654], ["O", 0.3181, 0.3233, 0.2833], ["Ta", 0.3555, 0.6651, 0.2938], ["Hf", 0.7573, 0.9661, 0.5815], ["O", 0.4359, 0.4038, 0.4913], ["O", 0.9894, 0.0597, 0.4857], ["O", 0.6397, 0.0354, 0.6936], ["O", 0.8443, 0.3357, 0.5097], ["O", 0.0629, 0.9794, 0.7743], ["O", 0.432, 0.5364, 0.2207], ["O", 0.7412, 0.2573, 0.1691], ["Hf", 0.0597, 0.2605, 0.0606], ["O", 0.9295, 0.5659, 0.6019], ["O", 0.7328, 0.7037, 0.2291], ["Ta", 0.5051, 0.772, 0.5614], ["O", 0.6909, 0.149, 0.9314], ["O", 0.3513, 0.4353, 0.9899], ["O", 0.7213, 0.5375, 0.5989], ["O", 0.6314, 0.4788, 0.1919], ["Hf", 0.9709, 0.9409, 0.0734], ["O", 0.7641, 0.8549, 0.764], ["O", 0.8109, 0.6827, 0.4481], ["O", 0.1211, 0.3362, 0.9028], ["O", 0.3086, 0.9452, 0.0286], ["Ta", 0.489, 0.6339, 0.7923], ["O", 0.8635, 0.0673, 0.6883], ["O", 0.9034, 0.507, 0.8673], ["O", 0.2011, 0.412, 0.5095], ["Hf", 0.702, 0.1307, 0.3107], ["O", 0.2548, 0.8002, 0.3572], ["O", 0.6104, 0.0827, 0.1673], ["Hf", 0.1238, 0.8442, 0.4588], ["O", 0.1428, 0.9848, 0.3304], ["O", 0.8495, 0.482, 0.2775], ["Ta", 0.9728, 0.357, 0.8171], ["O", 0.9398, 0.708, 0.7777], ["O", 0.0208, 0.489, 0.4222], ["O", 0.6223, 0.3059, 0.6222], ["O", 0.1105, 0.8671, 0.1318], ["O", 0.4042, 0.1767, 0.5474], ["O", 0.4229, 0.9103, 0.541], ["Hf", 0.2463, 0.4621, 0.8604], ["O", 0.3325, 0.3649, 0.7283], ["O", 0.8724, 0.1264, 0.2965], ["O", 0.6119, 0.3721, 0.9625], ["O", 0.5794, 0.241, 0.3539], ["O", 0.4825, 0.7866, 0.7319], ["Ta", 0.5781, 0.4538, 0.5813], ["Ta", 0.9867, 0.6416, 0.9372], ["Ta", 0.7106, 0.476, 0.8558], ["Ta", 0.6297, 0.2149, 0.0665], ["O", 0.6629, 0.8012, 0.5717], ["O", 0.0272, 0.1009, 0.1361], ["Hf", 0.1505, 0.4118, 0.3191], ["O", 0.6403, 0.4658, 0.4217], ["O", 0.227, 0.2129, 0.0716], ["Hf", 0.5025, 0.483, 0.057], ["O", 0.7028, 0.6327, 0.7916], ["Hf", 0.695, 0.9978, 0.8498], ["O", 0.5132, 0.6222, 0.9533], ["O", 0.5613, 0.4738, 0.7643], ["O", 0.1421, 0.6865, 0.5507], ["Hf", 0.0476, 0.0918, 0.6435], ["O", 0.3585, 0.765, 0.1697], ["O", 0.1793, 0.9617, 0.5773], ["Ta", 0.4137, 0.0142, 0.9363], ["O", 0.4467, 0.1542, 0.0134], ["O", 0.9777, 0.2534, 0.6904], ["O", 0.9084, 0.8523, 0.6125], ["O", 0.2013, 0.183, 0.6265], ["O", 0.4957, 0.3108, 0.1489], ["O", 0.1323, 0.5818, 0.9378], ["Ta", 0.0268, 0.1055, 0.3314], ["O", 0.0015, 0.8123, 0.9429], ["O", 0.3552, 0.0366, 0.7862], ["O", 0.7406, 0.9294, 0.3941], ["Ta", 0.9336, 0.8808, 0.794], ["Ta", 0.087, 0.5369, 0.5708], ["Hf", 0.8048, 0.6931, 0.6502], ["O", 0.9807, 0.8164, 0.3714], ["O", 0.1014, 0.2422, 0.3559], ["O", 0.734, 0.1199, 0.4972], ["O", 0.1009, 0.4668, 0.7238], ["O", 0.9223, 0.6215, 0.0831], ["O", 0.3336, 0.5989, 0.7922], ["Ta", 0.7728, 0.5625, 0.1638]]}, "structure_after_r2scan": {"lattice_angstrom": [[11.912, 0.09, 0.039], [0.09, 11.274, 0.155], [0.039, 0.155, 11.435]], "sites_fractional": [["O", 0.4551, 0.71, 0.4167], ["Hf", 0.8317, 0.495, 0.4553], ["Ta", 0.8268, 0.804, 0.3247], ["Hf", 0.2528, 0.9065, 0.195], ["O", 0.7686, 0.4807, 0.0086], ["O", 0.0695, 0.3882, 0.1621], ["O", 0.8652, 0.9814, 0.9162], ["Hf", 0.5306, 0.3953, 0.3269], ["Hf", 0.7794, 0.225, 0.6369], ["O", 0.2155, 0.5693, 0.3107], ["O", 0.8679, 0.8978, 0.1804], ["O", 0.9424, 0.256, 0.939], ["Hf", 0.3291, 0.0438, 0.6137], ["Ta", 0.3111, 0.3197, 0.5805], ["O", 0.7978, 0.3499, 0.7827], ["O", 0.492, 0.6095, 0.6176], ["O", 0.3443, 0.0604, 0.2343], ["O", 0.553, 0.9367, 0.9258], ["Ta", 0.3461, 0.2083, 0.1665], ["O", 0.2889, 0.3122, 0.2796], ["Ta", 0.345, 0.6629, 0.3021], ["Hf", 0.7604, 0.9612, 0.5816], ["O", 0.4432, 0.4115, 0.4922], ["O", 0.9978, 0.0313, 0.4753], ["O", 0.668, 0.0643, 0.7051], ["O", 0.835, 0.3328, 0.517], ["O", 0.0648, 0.9772, 0.7596], ["O", 0.4246, 0.5275, 0.2361], ["O", 0.723, 0.2617, 0.1784], ["Hf", 0.0699, 0.2611, 0.0539], ["O", 0.9259, 0.562, 0.6046], ["O", 0.7439, 0.7067, 0.2174], ["Ta", 0.5072, 0.7766, 0.5613], ["O", 0.6912, 0.1492, 0.9451], ["O", 0.3408, 0.4343, 0.9954], ["O", 0.7183, 0.5402, 0.6032], ["O", 0.625, 0.4933, 0.1857], ["Hf", 0.9739, 0.9456, 0.0658], ["O", 0.7636, 0.8591, 0.763], ["O", 0.8072, 0.6825, 0.4457], ["O", 0.1274, 0.3359, 0.8957], ["O", 0.3174, 0.9405, 0.0243], ["Ta", 0.4845, 0.6324, 0.7968], ["O", 0.879, 0.0577, 0.678], ["O", 0.9319, 0.5051, 0.8634], ["O", 0.202, 0.4214, 0.5033], ["Hf", 0.7026, 0.1291, 0.3183], ["O", 0.2463, 0.8021, 0.3553], ["O", 0.6101, 0.0743, 0.1794], ["Hf", 0.1128, 0.8585, 0.4489], ["O", 0.1379, 0.9887, 0.3138], ["O", 0.8431, 0.4762, 0.2779], ["Ta", 0.9821, 0.3549, 0.8119], ["O", 0.9379, 0.7125, 0.7774], ["O", 0.0137, 0.4872, 0.4211], ["O", 0.6254, 0.3057, 0.6326], ["O", 0.1138, 0.8726, 0.119], ["O", 0.4, 0.1845, 0.5438], ["O", 0.4307, 0.9206, 0.5438], ["Hf", 0.2431, 0.4687, 0.8611], ["O", 0.3309, 0.3743, 0.7265], ["O", 0.869, 0.1414, 0.3039], ["O", 0.5918, 0.371, 0.9717], ["O", 0.5805, 0.2368, 0.3663], ["O", 0.4883, 0.7889, 0.7343], ["Ta", 0.5813, 0.4555, 0.5858], ["Ta", 0.9913, 0.6444, 0.9344], ["Ta", 0.7042, 0.4588, 0.8642], ["Ta", 0.6189, 0.2096, 0.0766], ["O", 0.6606, 0.8037, 0.572], ["O", 0.0221, 0.1063, 0.1376], ["Hf", 0.1411, 0.4115, 0.3152], ["O", 0.6473, 0.4672, 0.425], ["O", 0.2276, 0.1987, 0.065], ["Hf", 0.485, 0.4804, 0.0666], ["O", 0.721, 0.6181, 0.8074], ["Hf", 0.6977, 0.9977, 0.8601], ["O", 0.526, 0.6143, 0.9565], ["O", 0.56, 0.4747, 0.7684], ["O", 0.13, 0.6938, 0.5456], ["Hf", 0.0534, 0.0943, 0.6277], ["O", 0.3525, 0.7559, 0.1696], ["O", 0.1858, 0.967, 0.5686], ["Ta", 0.4168, 0.0177, 0.9337], ["O", 0.4486, 0.1548, 0.0174], ["O", 0.9791, 0.2537, 0.6816], ["O", 0.9, 0.845, 0.6066], ["O", 0.2027, 0.1917, 0.6236], ["O", 0.4872, 0.3086, 0.1633], ["O", 0.1365, 0.588, 0.9403], ["Ta", 0.0188, 0.1099, 0.3227], ["O", 0.0037, 0.8201, 0.9342], ["O", 0.359, 0.0436, 0.7831], ["O", 0.7467, 0.931, 0.3909], ["Ta", 0.9327, 0.8894, 0.7851], ["Ta", 0.081, 0.5413, 0.5651], ["Hf", 0.8048, 0.6879, 0.6584], ["O", 0.9796, 0.8063, 0.3627], ["O", 0.0842, 0.2438, 0.3713], ["O", 0.7393, 0.1197, 0.5005], ["O", 0.1074, 0.47, 0.7172], ["O", 0.9134, 0.628, 0.074], ["O", 0.3345, 0.6094, 0.8017], ["Ta", 0.7738, 0.5546, 0.1588]]}, "run_times": ["r²SCAN and HSE06 on the channel in our DFT code, 2 runs (3 to 12 atoms): 8 to 30 s each on 16 vCPUs (AMD EPYC, Intel Xeon).", "melt, quench and vibrations of the glass with PET-MAD, 6 runs (104 atoms): 1,534 to 1,599 s each on 4 vCPUs (AMD EPYC).", "r²SCAN relaxation of the glass in our DFT code, 6 runs (104 atoms): 231 to 659 s each on 16 vCPUs (AMD EPYC, Intel Xeon).", "levels of the glass in our DFT code, once with HSE06 and twice with dielectric-dependent PBE0, 6 runs (104 atoms): 315 to 992 s each on 16 vCPUs (AMD EPYC, Intel Xeon).", "melt and quench of the film with PET-MAD, 16 runs (116 atoms): 1,601 to 2,113 s each on 4 vCPUs (AMD EPYC).", "relaxation of the sheet on the film with PET-MAD and D3, 16 runs (152 atoms): 332 to 629 s each on 4 vCPUs (AMD EPYC).", "r²SCAN+rVV10 relaxation of the stack in our DFT code, 16 runs (152 atoms): 73 to 117 s each on 16 vCPUs (AMD EPYC)."]}